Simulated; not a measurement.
{"formula": "RbI", "space_group": "Fm-3m", "property": "sound speeds, the Debye temperature, and rough estimates of the thermal conductivity", "method": {"name": "Christoffel's equation for sound, starting from the crystal as relaxed in MS2", "program": "VASP 6.6.1", "run_in": "MS2", "by_quantity": ["Debye temperature, longitudinal speed of sound, transverse speed of sound: MS2, from the elastic constants"], "in_general": "The elastic constants, from strained cells in the ground state's own method, give the speeds and the Debye temperature. Cahill's model gives the conductivity of a glass, and Slack's formula a rough one for the crystal, with no scattering calculated and the anharmonicity guessed from Poisson's ratio. In our test on 51 measured crystals, with r²SCAN's elastic constants, Slack's was typically off by a factor of 2.6, either way. The ground state's own program gives the stresses. Our own scripts fit the elastic constants to them, and apply the published formulas."}, "values": {"longitudinal_sound_speed_of_a_polycrystal_in_km/s": 2.27, "shear_sound_speed_of_a_polycrystal_in_km/s": 1.24, "Debye_mean_of_the_sound_speeds_in_km/s": 1.31, "highest_sound_speed_in_any_direction_in_km/s": 2.75, "lowest_sound_speed_in_any_direction_in_km/s": 0.93, "acoustic_impedance_of_a_polycrystal_in_MRayl": 8.0, "Debye_temperature_from_the_elastic_constants_in_K": 106, "least_lattice_thermal_conductivity_at_300_K_by_Cahill's_model_in_W/(m_K)": 0.19, "lattice_thermal_conductivity_at_300_K_by_Slack's_formula_in_W/(m_K)": 1.1}, "structure": {"cell": {"a": 7.377}, "sites": [["Rb", "4a", 0, 0, 0], ["I", "4b", 0.5, 0.5, 0.5]], "relaxed_in": "MS2", "starting_structure": "a measured one from the Crystallography Open Database"}, "notes_on_the_results": {"notes": ["Sound, from the elastic constants by VASP's MS2: in a polycrystal 2.27 km/s lengthwise and 1.24 in shear, from a bulk modulus of 10.8 GPa, a shear modulus of 5.4 GPa and a density of 3.51 g/cm³. Its acoustic impedance is 8.0 MRayl.", "The three waves' speeds in km/s are 2.75, 0.93 and 0.93 along a. Over all directions they range from 0.93 to 2.75.", "Debye temperature: 106 K, from a mean speed of 1.31 km/s, which is over the single crystal's directions and weights the slowest waves most.", "Cahill's model gives 0.19 W/(m K) at 300 K for the conductivity that its lattice would have as a glass, which is roughly the least that it could have.", "Slack's formula gives 1.1 W/(m K) at 300 K, for 2 atoms in the primitive cell and a Grüneisen parameter of 1.69, which is only guessed from Poisson's ratio, 0.29. No scattering of phonons was calculated."]}, "run_times": {"this_calculation": ["The learned potential PET-OMat, finite-difference Hessian to precondition DFT's relaxation, 2 runs (2 atoms): 1 s each on 4 vCPUs (AMD EPYC).", "VASP, MS2 relaxation in a fixed cell for the elastic constants, 2 runs (2 atoms, 6×6×6 k-mesh, 1 step): 52 to 60 s each on 4 vCPUs (AMD EPYC).", "Together these used 7.6 vCPU-minutes."]}}